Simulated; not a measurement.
{"fragment": "CH3CH2CH2C", "formula": "C4H7", "face": "tetragonal MoSi₂(110)", "about": "Part of a network of reactions for the thermal atomic layer deposition of MoSi2 on itself. The slab was cut from the crystal at rev-vdW-DF2's lattice (a = 3.215, c = 7.867 Å), and is 6.8 Å thick, with its lowest 50% of atoms held and Mo and Si outermost. In rev-vdW-DF2 its surface energy is 8% above that of the lowest face that was tried, (112), at chemical potentials midway between those of the film's equilibria with its two neighbouring solids. In rev-vdW-DF2's tests of this slab with Cl, CO and an adatom, a finer k-mesh than the energies' moved an energy of adsorption by up to 0.005 eV (0.2%), a wider cell (where the site was the same) by 0.007 eV (0.3%), and more held layers by 0.04 eV (2.1%), where the percentages are of those energies' mean size. The film is taken to be this form of the crystal, though it may grow in another, or be amorphous.", "method": "Plane-wave PAW DFT. rev-vdW-DF2 made the structures and vibrations, from starts that learned potentials proposed, and r²SCAN+rVV10, optB88-vdW and RPBE are single points on those structures. optB88-vdW is close kin to rev-vdW-DF2, so their agreement shows little, and RPBE has no dispersion, so it binds large fragments too weakly. A star marks what is adsorbed. Each fragment is alone in its cell on a clean face, where a film that grows is crowded and rough. Energies are electronic, with no zero-point energy unless they say so. The slab is Mo28Si56, with its lowest 42 atoms held, in a cell of 1.25 nm² by 25 Å, with a dipole correction. Its k-mesh is 2×2 shifted for structures and 3×3 for energies, which are extrapolated from a Gaussian smearing of 0.2 eV. Each energy had a search for lower electronic states. rev-vdW-DF2's also tested for a magnet, and the other methods have spin only where it found one. Free molecules and solids were relaxed in rev-vdW-DF2 too, in cells and meshes of their own, and each method has one cutoff for them and the slab. Atoms count as bonded within 1.22 times the sum of their covalent radii plus 0.1 Å, and hollows of different stacking aren't told apart. Wavenumbers are with the slab held still, so by the reduced mass the stretch of a bond to one of its atoms is too low, by up to about half where that atom is much the lighter.", "search": "The learned potential PET-MAD relaxed 112 starts, which were made by docking it at random sites. It then tried 64 changes to the lowest. Another learned potential relaxed 144 more starts. DFT relaxed 4 of the proposed structures.", "known_errors": ["Against 9 binding energies of H, O and small molecules on Ru, Rh and Ir, derived from measurements, the mean absolute error was 0.33 eV (29% of the mean size) in rev-vdW-DF2, 0.49 (43%) in r²SCAN+rVV10, 0.33 (29%) in optB88-vdW and 0.29 (25%) in RPBE. In rev-vdW-DF2, all of them were too strong. RPBE's error is mostly that of NH₃ and two alkanes, which it binds too weakly or not at all. In rev-vdW-DF2, 7 differences between them of over 0.2 eV (0.61 on average) were 25% off, and 100% had the right sign. So rev-vdW-DF2 missed our pass mark (0.2 eV and 25%, with differences under 50% off and 85% right in sign). Trends between faces are barely tested. No measured case had a halogen, a precursor or a large ligand, or was on Mo or a compound.", "A random 75 early fragments were searched again, about three times as hard and from another seed. In rev-vdW-DF2 that found a state over 0.1 eV lower (3% of a mean formation energy) in 6 of them, by at most 0.8 eV. The larger ones among them had had about 50 to 65 starts on PET-MAD, where later ones have 112."], "first_starts_that_became_something_else_on_PET-MAD": {"CH3CH2CHCH*": 2}, "formation_energy_eV": {"reaction": "4 CH4(g) → CH3CH2CH2C* + 4.5 H2(g)", "rev-vdW-DF2": 1.9, "r²SCAN+rVV10": 2.09, "optB88-vdW": 1.89, "RPBE": 3.38, "range": "1.49 eV, 64% of their mean size (0.20 eV without RPBE)", "signs": "agree"}, "in_rev-vdW-DF2": {"bonded": "C to 2 Mo and 2 Si; H to 1 Mo", "bonds_to_the_slab_Å": {"C1–Si(s)": [1.84, 1.84], "C1–Mo(s)": [2.46, 2.5], "H10–Mo(s)": [2.11]}, "own_bonds_Å": {"C1–C2": 1.53, "C2–C5": 1.53, "C5–C8": 1.52}, "bader_charge_e": -1.7, "bader_charges_e": {"C1": -1.75, "C2": 0.06, "C5": 0.06, "C8": 0.01}, "work_function_eV": {"clean": 4.45, "with_it": 4.03}, "d_band_centre_of_the_bonded_atoms_when_clean_eV": -0.11, "largest_move_of_a_slab_atom_Å": 0.24, "wavenumbers_cm-1": "82 93 131 142 242 321 345 420 507 710 731 847 867 972 1021 1071 1079 1213 1216 1298 1304 1331 1383 1414 1429 1444 2652 2885 2912 2926 2954 2967 3019", "poses_and_their_eV_above_it_on_the_structures_mesh": [["C to 2 Mo and 2 Si; H to 1 Mo", 0.0], ["C to 2 Mo and 2 Si; H to 1 Mo", 0.06], ["C to 2 Mo and 2 Si", 0.1], ["C to 2 Mo and 2 Si", 0.16]], "structure_Å": "C1 0.00 0.00 0.97; C2 0.06 -0.11 2.50; H3 -0.58 -0.95 2.83; H4 1.09 -0.38 2.81; C5 -0.35 1.16 3.25; H6 -0.24 0.97 4.34; H7 0.34 1.98 3.01; C8 -1.78 1.58 2.97; H9 -2.12 2.39 3.65; H10 -1.89 2.09 1.97; H11 -2.50 0.75 3.03; Si(s) -1.01 -1.18 -0.02; Si(s) 0.98 1.22 0.00; Mo(s) 1.66 -1.47 -0.09; Mo(s) -1.70 1.51 -0.05"}, "run_times": ["a search for a fragment's poses with the learned potential PET-MAD (95 atoms): 719 s on 16 vCPUs (AMD EPYC).", "relaxations with a learned potential, and not DFT (95 atoms): 25 s on one shared H100.", "rev-vdW-DF2 relaxation of a slab, 5 runs (84 to 95 atoms): 23 to 334 s each on 16 vCPUs (AMD EPYC, Intel Xeon).", "rev-vdW-DF2 single point on a slab, with a search for lower electronic states, 3 runs (84 to 95 atoms): 23 to 313 s each on 16 vCPUs (AMD EPYC).", "r²SCAN+rVV10 single point on a slab, with a search for lower electronic states, 2 runs (84 to 95 atoms): 89 to 200 s each on 16 vCPUs (AMD EPYC, Intel Xeon).", "optB88-vdW single point on a slab, with a search for lower electronic states, 2 runs (84 to 95 atoms): 34 to 89 s each on 16 vCPUs (AMD EPYC, Intel Xeon).", "RPBE single point on a slab, with a search for lower electronic states, 2 runs (84 to 95 atoms): 37 to 147 s each on 16 vCPUs (AMD EPYC, Intel Xeon).", "rev-vdW-DF2 force constants of an adsorbate by finite differences in the DFT code, 2 runs (95 atoms): 440 to 487 s each on 16 vCPUs (AMD EPYC)."]}